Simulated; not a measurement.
{"formula": "Na2NiPd2O6", "space_group": "C2/m", "property": "effective masses", "method": {"name": "r²SCAN+U without spin–orbit coupling or phonons, as the bare bands' conductivity masses, averaged over each edge's carriers at 300 K", "program": "The DFT code and BoltzTraP2 26.3.1"}, "notes": ["A carrier's mass is the harmonic mean over directions.", "The distance to the next band is the least at one k-point, among the states within 0.1 eV of the edge.", "The masses are averaged over magnetic domains.", "The moments are held in their order, which a real crystal may have lost at 300 K. Another order, even of nearly the same energy, can halve or double a heavy mass.", "These masses can depend strongly on the U, and with the same U two codes differed by a quarter in one of our tests. Real carriers in such a crystal may hop as small polarons, which are left out.", "The remaining notes are on the crystal's structure and ground state.", "In our tests on oxides of divalent Mn or Ni, the gap in r²SCAN with a U was mostly too narrow, by up to 1.8 eV.", "r²SCAN+U can choose the wrong magnetic order, or give one to a crystal that really has none."], "caution": "Some of these results are doubtful; see the notes after them.", "values": {"electron_mass_mₑ": 2.2, "electron_masses_by_direction_mₑ": {"at 15° from [10−1]": 1.7, "along b": 1.8, "at 11° from [101]": 4.0}, "electron_density_of_states_mass_mₑ": 3.7, "effective_density_of_conduction_states_at_300_K_per_cm3": 1.8e+20, "distance_to_the_next_conduction_band_of_its_spin_eV": 0.04, "hole_mass_mₑ": 11, "hole_masses_by_direction_mₑ": {"at 9° from a": 5.9, "at 9° from the normal to the ab plane": 20, "along b": 23}, "hole_density_of_states_mass_mₑ": 12, "effective_density_of_valence_states_at_300_K_per_cm3": 1e+21, "distance_to_the_next_valence_band_of_its_spin_eV": 0.17}, "structure": {"cell": {"a": 5.215, "b": 9.115, "c": 5.631, "beta": 107.54}, "sites": [["Na", "4g", 0, 0.1628, 0], ["Ni", "2c", 0, 0, 0.5], ["Pd", "4h", 0, 0.3346, 0.5], ["O", "4i", 0.2726, 0, 0.306], ["O", "8j", 0.2327, 0.1735, 0.6951]], "relaxed_in": "r²SCAN+U (U = 2.4 eV on Ni)", "starting_structure": "a calculated one from the Alexandria database"}, "ground_state": {"method": "r²SCAN+U", "program": "dft", "energy_above_hull_meV_per_atom": 0, "magnetic_order": "antiferromagnetic"}, "notes_on_the_results": {"notes": ["The gap of these bands, 1.52 eV, is well under HSE06's, 2.71, but HSE06 can overstate the gaps of such compounds, so either may be the nearer.", "The magnetic cell is twice as large as the crystal's primitive cell. That folds the bands, so the next band can be the same one, brought from another wavevector."], "on_the_method": {"known_error": "We have no test on magnets or on bands as narrow as its holes', whose masses depend strongly on the functional and the U, and whose real carriers often hop as small polarons."}}, "run_times": {"this_property": ["r²SCAN+U single point with band energies, 6 runs (22 atoms, 144 k-points, spin-polarised): from 31 s (bands at 2 k-points) to 2.0 min (bands at 264 k-points) on 16 vCPUs (Intel Xeon), summing to 8.6 min.", "BoltzTraP2, band interpolation and Boltzmann transport (22 atoms, 14 bands, 629 irreducible k-points): 11 s on 4 vCPUs (AMD EPYC).", "Together these used 2.3 vCPU-hours."]}}